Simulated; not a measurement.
{"formula": "TiGeSb", "space_group": "P4/nmm", "property": "Bader charges", "method": {"name": "r²SCAN, with Bader's analysis of the density", "program": "our DFT code", "known_error": "In our tests on over 100 crystals, our DFT code's and VASP's mean charges of an element differed by 0.01 e in the median, and by about 0.3 e at most, in perchlorates, where our DFT code's match a calculation with all the electrons."}, "notes": ["A Bader charge is not an oxidation state: in a salt it's usually smaller, and in an alloy it also counts how the atoms share the space.", "Our own script averages the atoms' charges, and gives any maximum of the density on a bond between two like atoms of a non-metal or metalloid to those atoms.", "Electrons between the atoms, as in an electride, count as an atom's unless the density has a maximum there.", "The values leave out spin–orbit coupling."], "structure": {"origin_choice": 2, "cell": {"a": 3.7, "c": 8.247}, "sites": [["Ti", "2c", 0.25, 0.25, 0.247], ["Ge", "2a", 0.75, 0.25, 0], ["Sb", "2c", 0.25, 0.25, 0.6161]], "relaxed_in": "r²SCAN", "starting_structure": "a measured one from the Crystallography Open Database"}, "values": {"mean_charges_e": {"Ti": 1.29, "Ge": -0.57, "Sb": -0.72}, "mean_basin_volumes_Å3": {"Ti": 11.0, "Ge": 19.1, "Sb": 26.3}}, "ground_state": {"method": "r²SCAN", "program": "our DFT code", "energy_above_hull_meV_per_atom": 0, "magnetic_order": "none"}, "run_times": {"this_property": ["Our DFT code, r²SCAN single point with Bader charges (6 atoms, 768 k-points): 8 s on 4 vCPUs (AMD EPYC)."]}}